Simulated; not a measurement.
{"formula": "Ba2Gd2Co4O11", "space_group": "P2/m", "property": "orbital make-up of the electronic states", "method": {"name": "r²SCAN+U (U = 2.3 eV on Co), with Löwdin's projections of the states", "program": "our DFT code", "known_error": "In our tests on eleven compounds of Cr to Ni, VASP's U, which acts on other orbitals than our DFT code's, gave the d states 1 to 9 points more of the valence edge, in one made the lowest empty state another band's, and moved the d states' centre up by up to 0.4 eV and the anion's p down by up to 0.6 in the five where those were compared, while another choice of orbitals often changes a share by 10 to 60% of itself."}, "notes": ["Our DFT code projects the states on free atoms' orbitals, made orthogonal by Löwdin's method, and our own script averages over energy, so counts and shares are approximate.", "A shell's centre is the mean energy of the middle 80% of its filled states, over all its element's atoms, and its marks are the means around their 10% and 90% points. Its count includes its share of the bonds, so a formally empty shell has one too.", "What a shell has below the lowest energy that is counted, as in the 2s bands of N, O and F, is left out, so its count can be short.", "r²SCAN puts Gd's filled 4f states about 3 eV too high, and its empty ones too low.", "Energies are from the Fermi level, and states are counted down to −12 eV, or −17 for Ba 5p. A shell may have gaps between its marks, so its centre is a mean and needn't be a level. Weight in a distant band can pull a mark far out, and the centre too.", "The U lowers the filled states of the shell that it acts on and raises the empty ones, so these figures depend on its size.", "Densities of states are of both spins, and are converged to about 5%, except beside narrow peaks and in dips. Those at the Fermi level are averaged over about 0.1 eV, so beside a steep edge they take in its tail.", "The rest of the states lies in shells that aren't named, such as most elements' outer s, or in no orbital, as between the atoms. Most metals' empty p shells aren't projected on, so their neighbours' counts and shares take in part of that weight.", "The empty d shell of Ba is projected on for the shares, and not for the counts.", "The d shells of Ba and Gd are wide enough to take in part of the neighbours' states, so their weight in the filled states and at the Fermi level can be too high.", "These states are calculated without spin–orbit coupling, which would split Ba 5p and Gd 4f.", "The remaining notes are on the crystal's structure and ground state.", "r²SCAN+U can choose the wrong magnetic order, or give one to a crystal that really has none.", "With a U, an order of the d orbitals can distort a crystal far more than it really does."], "caution": "The crystal's structure or ground state is in some doubt; see the notes after the results.", "structure": {"cell": {"a": 7.612, "b": 3.911, "c": 7.815, "beta": 90.27}, "sites": [["Ba", "2m", 0.0002, 0, 0.7504], ["Gd", "2m", 0.4974, 0, 0.7717], ["Co", "2n", 0.2528, 0.5, 0.0012], ["Co", "2n", 0.2571, 0.5, 0.4992], ["O", "1b", 0, 0.5, 0], ["O", "1e", 0.5, 0.5, 0], ["O", "1f", 0, 0.5, 0.5], ["O", "2m", 0.2746, 0, 0.9999], ["O", "2m", 0.3062, 0, 0.5025], ["O", "2n", 0.2984, 0.5, 0.7295], ["O", "2n", 0.3048, 0.5, 0.2723]], "relaxed_in": "r²SCAN+U (U = 2.3 eV on Co)", "starting_structure": "a calculated one from the Materials Project"}, "values": {"filled_shells": {"Ba 5p": {"electrons_per_atom": 5.9, "centre_eV": -11.66, "lower_mark_eV": -12.0, "upper_mark_eV": -10.2}, "Gd 5d": {"electrons_per_atom": 1.1, "centre_eV": -3.78, "lower_mark_eV": -6.3, "upper_mark_eV": -1.7}, "Gd 4f": {"electrons_per_atom": 7.1, "centre_eV": -3.91, "lower_mark_eV": -4.2, "upper_mark_eV": -3.5}, "Co 3d": {"electrons_per_atom": 7.0, "centre_eV": -4.47, "lower_mark_eV": -7.3, "upper_mark_eV": -1.2}, "O 2p": {"electrons_per_atom": 5.1, "centre_eV": -3.29, "lower_mark_eV": -6.0, "upper_mark_eV": -1.4}}, "states_at_the_fermi_level_per_eV_per_atom": 0.1, "mean_states_per_eV_per_atom_in_ranges_from_the_fermi_level": {"−1.5 to 0 eV": 0.4, "−0.3 to 0 eV": 0.091, "0 to 0.3 eV": 0.11, "0 to 1.5 eV": 0.24}, "shares_at_the_fermi_level_percent": {"O 2p": 58, "Co 3d": 35, "Gd 5d": 1, "the rest": 6}, "states_at_the_fermi_level_per_eV_per_atom_of_its_element": {"Ba 5d": 0.003, "Gd 5d": 0.008, "Gd 4f": 0.002, "Co 3d": 0.17, "O 2p": 0.11}}, "ground_state": {"method": "r²SCAN+U", "program": "our DFT code", "energy_above_hull_meV_per_atom": 54, "magnetic_order": "antiferromagnetic", "kind_of_order_is_decided_in_this_method": false}, "notes_on_the_results": {"notes": ["Within 1.5 eV of the Fermi level the density of states, per eV and atom and averaged over about 0.1 eV, is highest (0.98) at the lower end of that range. Within 1.5 eV of the Fermi level it is lowest (0.059) at +0.65 eV.", "The remaining notes are on the crystal's structure and ground state.", "The crystal's structure is within 0.1 Å of space group Pmmm.", "The crystal's relaxation began in space group Pmmm with 19 atoms in the primitive cell, and didn't keep that symmetry.", "The magnetic order is undecided, since the lowest states are too close to rank with confidence.", "The electrons with a U may settle in several states, and this is the lowest that a search found in this cell.", "The crystal comes out as a metal with its U, which suits insulators: a U favours moments, and an order of charges or orbitals that would open a gap can be missed."]}, "run_times": {"this_property": ["Our DFT code, r²SCAN+U single point with density of states, 2 runs (38 atoms, 135 k-points, 765-point k-mesh for the density of states, spin-polarised): 10 min each on 16 vCPUs (AMD EPYC).", "Of these, the runs added for the analysis of the shells (methods run: r²SCAN+U) used 2.8 vCPU-hours.", "Of these, the runs added for the analysis of the Fermi level (methods run: r²SCAN+U) used 2.8 vCPU-hours.", "A calculation may also rest on runs that weren't added for it."]}}